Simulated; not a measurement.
{"formula": "BaSn4(PO4)6", "space_group": "R-3", "property": "electric field gradients and quadrupole couplings", "method": {"name": "r²SCAN", "program": "dft", "known_error": "In our tests on 74 crystals, 83 quadrupole couplings of various elements lay typically 10% from the measured ones, and within 25% four times in five, though small ones can be far off."}, "notes": ["The gradients are for atoms at rest. Vzz is the tensor's principal value of largest size. A coupling is the size of eQVzz/h, for the isotope's tabulated quadrupole moment Q (Stone, IAEA, INDC(NDS)-0833, 2021). A site's number counts its element's sites in the structure's order.", "Spin–orbit coupling is left out, which can move the gradients at and beside Sn. In our tests it moved some heavy elements' by next to nothing, and Bi's in Bi₂Se₃ by over half.", "The remaining notes are on the crystal's structure and ground state.", "The gap in r²SCAN is typically 20 to 30% too narrow, by our tests."], "values": {"sites": {"Ba": {"Vzz_1e21_V_per_m2": -21.9, "asymmetry": 0.0, "isotope": "137Ba", "quadrupole_coupling_size_MHz": 125, "highest_NQR_line_MHz": 62.6}, "Sn1": {"Vzz_1e21_V_per_m2": -3.22, "asymmetry": 0.0}, "Sn2": {"Vzz_1e21_V_per_m2": -0.98, "asymmetry": 0.0}, "P": {"Vzz_1e21_V_per_m2": -1.33, "asymmetry": 0.38}, "O1": {"Vzz_1e21_V_per_m2": 12.4, "asymmetry": 0.16, "Vzz_axis": "towards a neighbouring P", "isotope": "17O", "quadrupole_coupling_size_MHz": 7.67, "highest_NQR_line_MHz": 2.29}, "O2": {"Vzz_1e21_V_per_m2": 11.2, "asymmetry": 0.43, "Vzz_axis": "at 17° to its shortest bond (to P)", "isotope": "17O", "quadrupole_coupling_size_MHz": 6.91, "highest_NQR_line_MHz": 2.0}, "O3": {"Vzz_1e21_V_per_m2": 12.1, "asymmetry": 0.26, "Vzz_axis": "at 13° to its shortest bond (to P)", "isotope": "17O", "quadrupole_coupling_size_MHz": 7.5, "highest_NQR_line_MHz": 2.22}, "O4": {"Vzz_1e21_V_per_m2": 10.6, "asymmetry": 0.47, "Vzz_axis": "at 16° to its shortest bond (to P)", "isotope": "17O", "quadrupole_coupling_size_MHz": 6.56, "highest_NQR_line_MHz": 1.89}}}, "structure": {"cell": {"a": 8.311, "c": 23.826}, "sites": [["Ba", "3a", 0, 0, 0], ["Sn", "6c", 0, 0, 0.1493], ["Sn", "6c", 0, 0, 0.3469], ["P", "18f", 0.002, 0.2904, 0.2506], ["O", "18f", 0.0224, 0.2112, 0.1953], ["O", "18f", 0.035, 0.8319, 0.0925], ["O", "18f", 0.0827, 0.859, 0.397], ["O", "18f", 0.0913, 0.8575, 0.7026]], "relaxed_in": "r²SCAN", "starting_structure": "a guess, made by putting other elements into another crystal's structure, and relaxing or resizing it with learned potentials"}, "ground_state": {"method": "r²SCAN", "program": "dft", "energy_above_hull_meV_per_atom": 0, "magnetic_order": "none"}, "notes_on_the_results": {"notes": ["By Löwdin's projections, O1's p orbital along the axis of Vzz holds 1.51 electrons, and the two across it 1.82 each on average; O2's p orbital along the axis of Vzz holds 1.52 electrons, and the two across it 1.79 each on average; O3's p orbital along the axis of Vzz holds 1.51 electrons, and the two across it 1.81 each on average. These counts move charge from anions to cations, so they compare only between sites with like neighbours, and to about 0.03 electron. In our tests such counts followed large changes of a gradient, but not always those of about 10%."]}, "run_times": {"this_property": ["r²SCAN single point with electric field gradients (35 atoms, 98 k-points): 9 s on 16 vCPUs (AMD EPYC).", "r²SCAN single point (35 atoms, 98 k-points): 20 s on 16 vCPUs (AMD EPYC).", "Together these used 7.7 vCPU-minutes."]}}